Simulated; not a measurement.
{"material": "amorphous Y₀.₇Ti₀.₃O₁.₆₅ on 4H-SiC", "family": "amorphous insulators on GaN and silicon carbide", "design": {"channel": "4H-SiC", "host": "Y", "guest": "Ti", "share": 0.3, "nitrogen": 0}, "what": "one cell of amorphous Y₀.₇Ti₀.₃O₁.₆₅", "formula": "Ti11Y26O61", "method": "Quenched from the melt with the learned potential PET-MAD, which also gave the vibrations, and relaxed with its cell in r²SCAN (our DFT code). The gap with vibrations is from one snapshot, so its difference from the gap at rest is noisy. A gap is at Γ. It passes over one filled level for every 20 anions, and up to as many empty ones that are spread over fewer than ten atoms. The optical permittivity is from r²SCAN in VASP.", "check_against_measurements": {"summary": "Barriers for holes were compared with 18 photoemission values from three groups, mostly of simple oxides on GaN. A change of insulator within one group's values was 0.63 eV off, against 1.03 eV for predicting no change, but among the metal oxides alone it was hardly better than predicting no change. Barriers for electrons failed the same check (1.6 eV off, no better than no change), and oxynitrides, the interface's own dipole and the other properties are unchecked.", "properties": {"barrier for holes": {"bar": "missed, with an error in a change of 0.63 eV, where 0.5 was allowed and predicting no change gives 1.03", "least_change_taken_as_resolved": "0.65 eV"}}, "failed": {"barrier for electrons": "an error in a change of 1.63 eV, against a bar of 0.50 and 1.60 for predicting no change"}}, "caveats": ["The hybrid's gaps of these glasses can miss those of real films by about 2 eV either way. Silica's is 9.9 eV against a measured 8.9 (Afanas'ev and Stesmans, 2000), and MgO's barriers on GaN are 2.3 eV for holes and 0.1 for electrons, against a measured 1.2 and 2.8 (Supardan and colleagues, 2019)."], "caution": "Some of these results are doubtful; see the notes after them.", "quench_ps": 14.4, "partly_crystallised": false, "density_g_cm3": 4.565, "optical_permittivity_zz": 4.003, "gap_ev": {"r2scan": 3.778, "hse06": 4.982, "dielectric_dependent_pbe0": 5.745, "dielectric_dependent_pbe0_with_vibrations": 5.352}, "cations": {"Ti": {"anions_around": 5.091, "median_bond_angstrom": 1.903}, "Y": {"anions_around": 6.615, "median_bond_angstrom": 2.301}}, "largest_force_left_ev_angstrom": 0.029, "structure_from_learned_potential": {"lattice_angstrom": [[11.176, 0.0, 0.0], [0.0, 11.176, 0.0], [0.0, 0.0, 11.176]], "sites_fractional": [["Ti", 0.0542, 0.3932, 0.1945], ["Ti", 0.7374, 0.2489, 0.4816], ["Ti", 0.0054, 0.1592, 0.3712], ["Y", 0.2547, 0.7659, 0.8713], ["Y", 0.3062, 0.4886, 0.0569], ["O", 0.3893, 0.5986, 0.8997], ["O", 0.4172, 0.3435, 0.1582], ["Y", 0.4356, 0.644, 0.322], ["O", 0.491, 0.1147, 0.1917], ["O", 0.3129, 0.5067, 0.4741], ["O", 0.5978, 0.1669, 0.4056], ["O", 0.2217, 0.8274, 0.0559], ["O", 0.9366, 0.8718, 0.0149], ["Ti", 0.4936, 0.1476, 0.557], ["O", 0.1293, 0.8891, 0.7742], ["O", 0.9455, 0.6169, 0.7272], ["O", 0.112, 0.3833, 0.822], ["O", 0.0697, 0.1954, 0.5219], ["Y", 0.5096, 0.2196, 0.9998], ["O", 0.4223, 0.1018, 0.6963], ["Y", 0.5751, 0.3116, 0.2694], ["O", 0.5756, 0.2993, 0.5962], ["Ti", 0.0839, 0.5371, 0.7687], ["O", 0.8763, 0.8652, 0.7571], ["Y", 0.345, 0.6749, 0.5964], ["O", 0.6553, 0.0781, 0.6224], ["Y", 0.1125, 0.6411, 0.3434], ["Y", 0.1769, 0.3573, 0.477], ["O", 0.6152, 0.0809, 0.8967], ["O", 0.3703, 0.2711, 0.5017], ["O", 0.4334, 0.8518, 0.2928], ["O", 0.666, 0.8465, 0.6477], ["O", 0.343, 0.1192, 0.0098], ["O", 0.9043, 0.9265, 0.5394], ["O", 0.1742, 0.3294, 0.0891], ["Y", 0.2032, 0.2291, 0.917], ["Y", 0.5906, 0.9827, 0.3001], ["O", 0.0109, 0.7618, 0.2294], ["O", 0.5897, 0.8718, 0.1188], ["O", 0.6, 0.3478, 0.876], ["Y", 0.9902, 0.2703, 0.7029], ["O", 0.1483, 0.2574, 0.3127], ["O", 0.1265, 0.1338, 0.7648], ["O", 0.8508, 0.1169, 0.9979], ["Y", 0.3896, 0.9371, 0.0998], ["Y", 0.291, 0.1941, 0.1957], ["Y", 0.7391, 0.9445, 0.0135], ["Y", 0.9958, 0.0069, 0.8692], ["O", 0.8674, 0.0992, 0.7346], ["O", 0.2533, 0.998, 0.2534], ["Ti", 0.8198, 0.1762, 0.1399], ["O", 0.4486, 0.5036, 0.6719], ["O", 0.18, 0.6503, 0.6909], ["O", 0.8514, 0.3352, 0.8407], ["O", 0.3745, 0.3612, 0.9092], ["O", 0.7058, 0.8263, 0.3848], ["Y", 0.2434, 0.0081, 0.6572], ["Y", 0.8978, 0.8591, 0.3582], ["Y", 0.7049, 0.2259, 0.7646], ["O", 0.6949, 0.2894, 0.1116], ["O", 0.619, 0.5687, 0.8697], ["O", 0.0512, 0.4406, 0.6071], ["O", 0.8496, 0.145, 0.4284], ["O", 0.9455, 0.2443, 0.2229], ["Ti", 0.3031, 0.9137, 0.3875], ["Y", 0.7676, 0.6904, 0.7881], ["Y", 0.7727, 0.4375, 0.973], ["Y", 0.542, 0.7085, 0.9952], ["O", 0.8193, 0.3236, 0.6048], ["O", 0.1235, 0.6114, 0.9172], ["O", 0.015, 0.011, 0.3114], ["O", 0.6608, 0.8232, 0.8829], ["O", 0.9374, 0.4587, 0.1059], ["O", 0.1024, 0.0848, 0.0137], ["O", 0.7615, 0.0373, 0.2039], ["O", 0.9665, 0.6931, 0.4649], ["O", 0.4057, 0.018, 0.4703], ["Y", 0.0859, 0.9387, 0.1359], ["Ti", 0.4561, 0.4131, 0.5251], ["Ti", 0.483, 0.4729, 0.8319], ["Y", 0.9923, 0.6606, 0.0536], ["O", 0.1791, 0.9079, 0.5062], ["O", 0.4508, 0.6033, 0.1388], ["O", 0.7421, 0.6199, 0.583], ["O", 0.0317, 0.4578, 0.3623], ["O", 0.5247, 0.4624, 0.3886], ["O", 0.4256, 0.8526, 0.9283], ["Y", 0.0254, 0.7874, 0.6357], ["Ti", 0.8014, 0.9724, 0.6506], ["O", 0.2766, 0.7324, 0.4034], ["Ti", 0.6617, 0.7442, 0.521], ["O", 0.7496, 0.3697, 0.3817], ["Y", 0.8867, 0.4986, 0.511], ["Y", 0.5275, 0.9379, 0.7787], ["O", 0.5127, 0.6969, 0.4959], ["O", 0.365, 0.8428, 0.6974], ["O", 0.8256, 0.6265, 0.9664], ["O", 0.1525, 0.5444, 0.1773]]}, "structure_after_r2scan": {"lattice_angstrom": [[11.159, 0.053, -0.117], [0.053, 10.793, 0.219], [-0.117, 0.219, 11.524]], "sites_fractional": [["Ti", 0.0577, 0.3884, 0.1959], ["Ti", 0.7439, 0.2452, 0.4782], ["Ti", 0.0222, 0.1506, 0.3777], ["Y", 0.258, 0.7664, 0.8636], ["Y", 0.3009, 0.4991, 0.0569], ["O", 0.3914, 0.6013, 0.9033], ["O", 0.4162, 0.3675, 0.1686], ["Y", 0.4311, 0.6449, 0.3213], ["O", 0.5014, 0.1348, 0.1987], ["O", 0.3111, 0.5172, 0.4743], ["O", 0.6053, 0.1611, 0.4088], ["O", 0.2034, 0.8275, 0.0464], ["O", 0.9325, 0.8722, 0.0086], ["Ti", 0.4933, 0.1515, 0.5512], ["O", 0.1279, 0.8875, 0.7611], ["O", 0.9458, 0.6122, 0.7207], ["O", 0.1068, 0.3774, 0.8257], ["O", 0.0957, 0.1719, 0.526], ["Y", 0.5158, 0.2171, 0.005], ["O", 0.4231, 0.1038, 0.6863], ["Y", 0.5762, 0.3198, 0.2736], ["O", 0.5802, 0.3025, 0.5883], ["Ti", 0.0847, 0.5362, 0.7734], ["O", 0.8794, 0.8543, 0.7542], ["Y", 0.3228, 0.7051, 0.5796], ["O", 0.6555, 0.0751, 0.6267], ["Y", 0.1028, 0.6426, 0.3339], ["Y", 0.1813, 0.3585, 0.4794], ["O", 0.6147, 0.083, 0.8972], ["O", 0.3752, 0.2798, 0.5013], ["O", 0.4355, 0.8611, 0.2979], ["O", 0.6622, 0.8376, 0.6541], ["O", 0.3459, 0.1155, 0.0261], ["O", 0.8928, 0.925, 0.5391], ["O", 0.1768, 0.3272, 0.0927], ["Y", 0.2043, 0.2247, 0.924], ["Y", 0.5946, 0.9816, 0.2918], ["O", 0.9904, 0.7636, 0.2238], ["O", 0.5876, 0.8774, 0.1174], ["O", 0.6002, 0.3427, 0.8745], ["Y", 0.9919, 0.2672, 0.7052], ["O", 0.1592, 0.2556, 0.3188], ["O", 0.1346, 0.1335, 0.7686], ["O", 0.8426, 0.1317, 0.0139], ["Y", 0.377, 0.92, 0.1004], ["Y", 0.3021, 0.2014, 0.2013], ["Y", 0.7383, 0.949, 0.0132], ["Y", 0.0022, 0.9941, 0.8616], ["O", 0.8669, 0.0943, 0.739], ["O", 0.2496, 0.9983, 0.2425], ["Ti", 0.8217, 0.176, 0.1544], ["O", 0.4466, 0.4997, 0.6785], ["O", 0.1841, 0.646, 0.6949], ["O", 0.8499, 0.3373, 0.8289], ["O", 0.3764, 0.3598, 0.9198], ["O", 0.6974, 0.8221, 0.3916], ["Y", 0.239, 0.0199, 0.6453], ["Y", 0.887, 0.8626, 0.358], ["Y", 0.7017, 0.23, 0.7569], ["O", 0.6946, 0.2947, 0.1222], ["O", 0.6188, 0.5675, 0.8764], ["O", 0.0546, 0.4334, 0.6039], ["O", 0.8643, 0.1494, 0.4243], ["O", 0.9611, 0.2292, 0.2234], ["Ti", 0.3007, 0.9178, 0.3788], ["Y", 0.7656, 0.6838, 0.7866], ["Y", 0.7791, 0.4256, 0.9697], ["Y", 0.5445, 0.7086, 0.9954], ["O", 0.8227, 0.3171, 0.5999], ["O", 0.1263, 0.6082, 0.9164], ["O", 0.0317, 0.9973, 0.3264], ["O", 0.6655, 0.8245, 0.886], ["O", 0.9377, 0.4482, 0.1053], ["O", 0.0922, 0.0845, 0.0043], ["O", 0.7776, 0.0195, 0.2135], ["O", 0.9669, 0.693, 0.4615], ["O", 0.39, 0.0292, 0.4649], ["Y", 0.0743, 0.9439, 0.1355], ["Ti", 0.4584, 0.4269, 0.5292], ["Ti", 0.4804, 0.4728, 0.8351], ["Y", 0.9956, 0.6627, 0.0487], ["O", 0.1965, 0.8779, 0.5192], ["O", 0.4277, 0.64, 0.1373], ["O", 0.7378, 0.6115, 0.5818], ["O", 0.0305, 0.4523, 0.3607], ["O", 0.527, 0.4721, 0.3926], ["O", 0.4231, 0.8574, 0.9297], ["Y", 0.0232, 0.7844, 0.63], ["Ti", 0.7981, 0.9669, 0.654], ["O", 0.2677, 0.7376, 0.3746], ["Ti", 0.6512, 0.7413, 0.5268], ["O", 0.7521, 0.3747, 0.3815], ["Y", 0.888, 0.4979, 0.5089], ["Y", 0.5275, 0.9394, 0.7799], ["O", 0.4993, 0.7002, 0.4994], ["O", 0.3664, 0.8465, 0.7035], ["O", 0.836, 0.6172, 0.9559], ["O", 0.1461, 0.5471, 0.1748]]}, "notes_on_the_results": {"known_limit": "Against 12 measured cases on GaN and SiC, ten of this method's conduction edges were within about 0.8 eV, as often high as low. MgO's was about 3 eV too low, and that of an oxide of Al and Ti 1.5 eV too high. So a change in the barrier for electrons between insulators was no better than predicting none. "}, "run_times": ["r²SCAN and HSE06 on the channel's crystal in our DFT code (8 atoms): 8 s on 16 vCPUs (Intel Xeon).", "melt, quench and vibrations of the glass with PET-MAD, 6 runs (98 atoms): 1,587 to 1,662 s each on 4 vCPUs (AMD EPYC).", "r²SCAN relaxation of the glass in our DFT code, 6 runs (98 atoms): 84 to 285 s each on 16 vCPUs (AMD EPYC).", "levels of the glass in our DFT code, once with HSE06 and twice with dielectric-dependent PBE0, 6 runs (98 atoms): 215 to 351 s each on 16 vCPUs (AMD EPYC).", "melt and quench of the insulator on the channel with PET-MAD, 10 runs (278 atoms): 615 to 1,446 s each on 16 vCPUs (AMD EPYC, Intel Xeon).", "r²SCAN relaxation of the stack in our DFT code, 10 runs (374 atoms): 202 to 395 s each on 16 vCPUs (AMD EPYC)."]}